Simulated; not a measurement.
{"formula": "Ca2HfMoO6", "space_group": "P2_1/c", "property": "band gap", "method": {"name": "HSE06, without phonons or spin–orbit coupling", "program": "dft", "known_error": "In our one test on a magnet of a 4d or 5d metal HSE06's gap was about 2 eV wider than the measured one, and in 44 magnetic insulators of 3d metals it missed by 0.7 eV on average."}, "notes": ["Those differ slightly, which adds to the error of any difference between the runs, and can by itself fail a check.", "Whether the gap is direct is judged in the zone of the magnetic cell, which is twice as large as the crystal's primitive cell and folds its bands.", "An atomic sphere holds only a third to three quarters of a 4d or 5d ion's spin.", "The remaining notes are on the crystal's structure and ground state.", "The gap in r²SCAN+U may be too narrow, but a U on Mo or W can also open a gap in a crystal that is really a metal.", "r²SCAN+U can choose the wrong magnetic order, or give one to a crystal that really has none."], "caution": "Some of these results are doubtful; see the notes after them.", "structure": {"cell": {"a": 5.532, "b": 5.695, "c": 9.623, "beta": 125.35}, "sites": [["Ca", "4e", 0.2651, 0.0512, 0.7493], ["Hf", "2a", 0, 0, 0], ["Mo", "2d", 0.5, 0, 0.5], ["O", "4e", 0.1538, 0.0337, 0.2541], ["O", "4e", 0.2551, 0.7063, 0.0563], ["O", "4e", 0.3553, 0.2087, 0.0521]], "relaxed_in": "r²SCAN+U (U = 2.7 eV on Mo)", "starting_structure": "a calculated one from the Alexandria database"}, "values": {"band_gap_eV": 1.76, "gap_type": "indirect", "least_direct_gap_eV": 1.8, "band_gap_with_spin_orbit_eV": null, "sizes_of_the_largest_moments_within_atomic_spheres_μB": {"Mo": 1.08}}, "ground_state": {"method": "r²SCAN+U", "program": "dft", "energy_above_hull_meV_per_atom": 10, "band_gap_eV": 1.54, "band_gap_with_spin_orbit_eV": 1.52, "magnetic_order": "antiferromagnetic"}, "notes_on_the_results": {"notes": ["HSE06 can hold up moments and open a false gap in a compound of a 4d or 5d metal that is really a metal, as many ruthenates and molybdates are.", "HSE06 with spin–orbit coupling isn't set up here for magnets. The change that the coupling makes in r²SCAN+U would leave a gap of 1.74 eV, but what it does to this partly filled shell there needn't hold in HSE06."]}, "run_times": {"this_property": ["HSE06 single point with band energies (40 atoms, 18 k-points, bands at 7 k-points, spin-polarised): 3.7 min on 32 vCPUs (AMD EPYC).", "PBEsol+U single point, 2 runs (40 atoms, 6 k-points, spin-polarised): 23 to 25 s each on 4 vCPUs (AMD EPYC).", "PBEsol+U search for the lowest filling of the orbitals (40 atoms, 6 k-points, spin-polarised, light settings): 4.5 min on 4 vCPUs (AMD EPYC).", "HSE06 single point with band energies (40 atoms, 18 k-points, bands at 7 k-points, spin-polarised): 14 min on 32 vCPUs (AMD EPYC).", "Together these used 9.7 vCPU-hours."]}}